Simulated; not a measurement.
{"formula": "YSc2SnN", "space_group": "P4/mmm", "property": "orbital make-up of the electronic states", "method": {"name": "r²SCAN, with Löwdin's projections of the states", "program": "our DFT code", "known_error": "In our tests on 61 crystals, our DFT code and VASP agreed within 0.05 eV on a centre and 1 point on a share nine times in ten, but another choice of orbitals often changes a share by 10 to 60% of itself, and typically moves a centre by 0.1 eV, or by 0.3 for an early metal's d and 0.7 for a metal's p."}, "notes": ["Our DFT code projects the states on free atoms' orbitals, made orthogonal by Löwdin's method, and our own script averages over energy, so counts and shares are approximate.", "A shell's centre is the mean energy of the middle 80% of its filled states, over all its element's atoms, and its marks are the means around their 10% and 90% points. Its count includes its share of the bonds, so a formally empty shell has one too.", "What a shell has below the lowest energy that is counted, as in the 2s bands of N, O and F, is left out, so its count can be short.", "Energies are from the Fermi level, and states are counted down to −12 eV, or −17 for Sn 5s. A shell may have gaps between its marks, so its centre is a mean and needn't be a level. Weight in a distant band can pull a mark far out, and the centre too.", "Densities of states are of both spins, and are converged to about 5%, except beside narrow peaks and in dips. Those at the Fermi level are averaged over about 0.1 eV, so beside a steep edge they take in its tail.", "The rest of the states lies in shells that aren't named, such as most elements' outer s, or in no orbital, as between the atoms. Most metals' empty p shells aren't projected on, so their neighbours' counts and shares take in part of that weight.", "The d shells of Y and Sc are wide enough to take in part of the neighbours' states, so their weight in the filled states and at the Fermi level can be too high.", "These states are calculated without spin–orbit coupling, which would split Sn 5p."], "values": {"filled_shells": {"Y 4d": {"electrons_per_atom": 2.1, "centre_eV": -2.93, "lower_mark_eV": -6.5, "upper_mark_eV": -0.3}, "Sc 3d": {"electrons_per_atom": 1.8, "centre_eV": -2.35, "lower_mark_eV": -5.5, "upper_mark_eV": -0.2}, "Sn 5s": {"electrons_per_atom": 1.3, "centre_eV": -8.37, "lower_mark_eV": -8.9, "upper_mark_eV": -7.1}, "Sn 5p": {"electrons_per_atom": 3.3, "centre_eV": -2.96, "lower_mark_eV": -4.5, "upper_mark_eV": -2.2}, "N 2p": {"electrons_per_atom": 4.2, "centre_eV": -4.51, "lower_mark_eV": -5.5, "upper_mark_eV": -3.4}}, "states_at_the_fermi_level_per_eV_per_atom": 0.68, "mean_states_per_eV_per_atom_in_ranges_from_the_fermi_level": {"−1.5 to 0 eV": 0.27, "−0.3 to 0 eV": 0.59, "0 to 0.3 eV": 0.86, "0 to 1.5 eV": 1.01}, "shares_at_the_fermi_level_percent": {"Sc 3d": 63, "Y 4d": 24, "Sn 5p": 4, "N 2p": 2, "the rest": 7}, "states_at_the_fermi_level_per_eV_per_atom_of_its_element": {"Y 4d": 0.81, "Sc 3d": 1.07, "Sn 5s": 0.013, "Sn 5p": 0.14, "N 2p": 0.077}}, "structure": {"cell": {"a": 4.486, "c": 4.753}, "sites": [["Y", "1a", 0, 0, 0], ["Sc", "2e", 0, 0.5, 0.5], ["Sn", "1c", 0.5, 0.5, 0], ["N", "1b", 0, 0, 0.5]], "relaxed_in": "r²SCAN", "starting_structure": "a calculated one from the Alexandria database"}, "ground_state": {"method": "r²SCAN", "program": "our DFT code", "energy_above_hull_meV_per_atom": 99, "magnetic_order": "none"}, "notes_on_the_results": {"notes": ["Within 1.5 eV of the Fermi level the density of states, per eV and atom and averaged over about 0.1 eV, is highest (1.34) at +1.05 eV. It stays above half of that from −0.03 to +1.43 eV. Within 1.5 eV of the Fermi level it is lowest (0.021) at −1.35 eV."]}, "run_times": {"this_property": ["Our DFT code, r²SCAN single point with density of states (5 atoms, 8×8×8 k-mesh, 3,150-point k-mesh for the density of states): 25 s on 4 vCPUs (AMD EPYC)."]}}